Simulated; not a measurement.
{"material": "amorphous Y₀.₈Si₀.₂O₁.₆ on monolayer MoSe₂", "family": "amorphous insulators on monolayer channels", "design": {"channel": "MoSe2", "host": "Y", "guest": "Si", "share": 0.2, "nitrogen": 0}, "what": "one cell of amorphous Y₀.₈Si₀.₂O₁.₆", "formula": "Y32O64Si8", "method": "Quenched from the melt with the learned potential PET-MAD, which also gave the vibrations, and relaxed with its cell in r²SCAN (our DFT code). The gap with vibrations is from one snapshot, so its difference from the gap at rest is noisy. A gap is at Γ. It passes over one filled level for every 20 anions, and up to as many empty ones that are spread over fewer than ten atoms. The optical permittivity is from r²SCAN in VASP.", "check_against_measurements": {"summary": "This method failed its check, against 20 barriers for holes by photoemission on MoS₂ and WS₂ of one or more layers. A change of insulator was 1.31 eV off (root mean square), where 0.5 was allowed and predicting no change gives 1.28. The values were 1.0 eV off, and the worst, one each of TiO₂ and ZnO, 2.5 eV. Three changes of channel on silica were 0.95 eV off, against 0.57. Six conduction edges by internal photoemission were from 0.4 eV too low to 1.4 eV too high. These figures are from before hydrogen was tethered to the anions in the melt. The channel's gap, which the barrier for electrons subtracts, is unchecked, as are the density, the permittivity and the bonds.", "properties": {}}, "caveats": ["By our own rule, a cell is partly crystallised if its cations' strongest Bragg peak is over half a perfect crystal's. Glassy ones have 0.15 to 0.4 of it, and some lie between.", "The hybrid's gaps of these glasses can miss those of real films by about 2 eV either way. Silica's is 9.9 eV against a measured 8.9 (Afanas'ev and Stesmans, 2000)."], "quench_ps": 13.8, "partly_crystallised": false, "density_g_cm3": 4.653, "optical_permittivity_zz": 3.489, "gap_ev": {"r2scan": 4.415, "hse06": 5.426, "dielectric_dependent_pbe0": 6.501, "dielectric_dependent_pbe0_with_vibrations": 6.328}, "cations": {"Si": {"anions_around": 4.0, "median_bond_angstrom": 1.626}, "Y": {"anions_around": 6.656, "median_bond_angstrom": 2.312}}, "largest_force_left_ev_angstrom": 0.03, "structure_from_learned_potential": {"lattice_angstrom": [[11.357, 0.0, 0.0], [0.0, 11.357, 0.0], [0.0, 0.0, 11.357]], "sites_fractional": [["O", 0.9203, 0.7454, 0.6844], ["Y", 0.6312, 0.4076, 0.251], ["Y", 0.2867, 0.326, 0.7785], ["O", 0.9891, 0.0323, 0.73], ["Si", 0.4003, 0.7405, 0.4101], ["O", 0.5222, 0.5973, 0.6289], ["O", 0.6423, 0.0731, 0.5581], ["Si", 0.8501, 0.4697, 0.099], ["O", 0.5597, 0.7487, 0.0178], ["O", 0.4265, 0.3235, 0.3848], ["Y", 0.3084, 0.4639, 0.2993], ["O", 0.9464, 0.2987, 0.6221], ["O", 0.0715, 0.0959, 0.9329], ["O", 0.6522, 0.8678, 0.1887], ["Y", 0.7969, 0.9196, 0.7359], ["Y", 0.9626, 0.6927, 0.8908], ["O", 0.0922, 0.6101, 0.5003], ["O", 0.1488, 0.5565, 0.228], ["Y", 0.0867, 0.789, 0.5731], ["O", 0.9801, 0.4182, 0.1228], ["O", 0.7522, 0.3652, 0.1017], ["Y", 0.719, 0.193, 0.9997], ["O", 0.5697, 0.2341, 0.153], ["Y", 0.5898, 0.1808, 0.7295], ["O", 0.7226, 0.071, 0.8254], ["O", 0.3399, 0.8045, 0.2964], ["O", 0.1409, 0.1439, 0.3871], ["O", 0.6417, 0.8329, 0.6549], ["O", 0.9157, 0.9179, 0.5114], ["O", 0.8428, 0.5533, 0.9807], ["Y", 0.5982, 0.7077, 0.8074], ["Y", 0.2467, 0.7855, 0.8922], ["Y", 0.4886, 0.154, 0.3063], ["O", 0.0485, 0.8759, 0.8963], ["O", 0.6673, 0.0435, 0.3319], ["O", 0.7807, 0.046, 0.1126], ["O", 0.3904, 0.0566, 0.4475], ["Y", 0.4454, 0.8678, 0.1246], ["O", 0.2772, 0.4566, 0.6396], ["Y", 0.3307, 0.6363, 0.6515], ["Y", 0.6702, 0.6683, 0.5125], ["O", 0.1198, 0.356, 0.8702], ["O", 0.1757, 0.7259, 0.7281], ["O", 0.5356, 0.7872, 0.4268], ["O", 0.1643, 0.2269, 0.6514], ["Y", 0.441, 0.5932, 0.0038], ["Si", 0.908, 0.8497, 0.3868], ["O", 0.0394, 0.1453, 0.1575], ["Y", 0.5117, 0.419, 0.5507], ["Y", 0.0651, 0.293, 0.2736], ["Si", 0.0835, 0.9971, 0.8313], ["O", 0.6686, 0.3485, 0.6571], ["Y", 0.1403, 0.7363, 0.1615], ["Y", 0.9618, 0.5886, 0.3545], ["O", 0.3347, 0.1657, 0.9094], ["Y", 0.726, 0.4374, 0.8314], ["O", 0.1525, 0.9592, 0.5256], ["O", 0.2439, 0.3102, 0.1467], ["Y", 0.2895, 0.2243, 0.5052], ["Y", 0.8051, 0.359, 0.5079], ["O", 0.0384, 0.7966, 0.3494], ["O", 0.3864, 0.5988, 0.4154], ["O", 0.9601, 0.5292, 0.7517], ["O", 0.5963, 0.5429, 0.9084], ["Y", 0.149, 0.4558, 0.0256], ["Y", 0.4383, 0.3064, 0.0344], ["O", 0.4294, 0.2656, 0.647], ["O", 0.9398, 0.7768, 0.0913], ["Si", 0.8782, 0.6079, 0.6679], ["O", 0.9465, 0.4, 0.3825], ["O", 0.1888, 0.3706, 0.4163], ["Y", 0.4921, 0.9334, 0.5682], ["Si", 0.3519, 0.035, 0.8483], ["Y", 0.7456, 0.7252, 0.0752], ["Si", 0.7112, 0.1268, 0.4448], ["Y", 0.9898, 0.2446, 0.801], ["Y", 0.0899, 0.4337, 0.5732], ["O", 0.3191, 0.7325, 0.0723], ["O", 0.6503, 0.491, 0.4287], ["O", 0.3379, 0.7963, 0.5296], ["O", 0.4003, 0.6941, 0.8257], ["Y", 0.9731, 0.9757, 0.0901], ["O", 0.7423, 0.6029, 0.714], ["O", 0.4478, 0.0255, 0.7442], ["Y", 0.0224, 0.0996, 0.5394], ["O", 0.6554, 0.2536, 0.4037], ["O", 0.5765, 0.2787, 0.8986], ["O", 0.8363, 0.2927, 0.8911], ["O", 0.3703, 0.0524, 0.194], ["Si", 0.7368, 0.9729, 0.2262], ["O", 0.3684, 0.9442, 0.9567], ["O", 0.8627, 0.5563, 0.5358], ["O", 0.8669, 0.9389, 0.2797], ["O", 0.7964, 0.5578, 0.2031], ["Y", 0.2136, 0.1164, 0.0865], ["O", 0.1255, 0.6448, 0.9802], ["O", 0.8474, 0.1526, 0.4597], ["Y", 0.2304, 0.9707, 0.3542], ["O", 0.1528, 0.9348, 0.1549], ["O", 0.2233, 0.9856, 0.7935], ["O", 0.7778, 0.7919, 0.8867], ["O", 0.3357, 0.4396, 0.9388], ["O", 0.8202, 0.7381, 0.3918], ["O", 0.4693, 0.4685, 0.1601]]}, "structure_after_r2scan": {"lattice_angstrom": [[11.289, 0.144, 0.115], [0.144, 11.508, -0.176], [0.115, -0.176, 11.25]], "sites_fractional": [["O", 0.9159, 0.7458, 0.678], ["Y", 0.631, 0.4164, 0.2446], ["Y", 0.2955, 0.3239, 0.7819], ["O", 0.9919, 0.0323, 0.7266], ["Si", 0.4016, 0.7424, 0.4113], ["O", 0.5234, 0.591, 0.6272], ["O", 0.658, 0.0585, 0.5705], ["Si", 0.85, 0.4757, 0.0914], ["O", 0.5602, 0.7417, 0.021], ["O", 0.4206, 0.3263, 0.386], ["Y", 0.2999, 0.466, 0.3069], ["O", 0.9549, 0.304, 0.6174], ["O", 0.0734, 0.1003, 0.9315], ["O", 0.6498, 0.8796, 0.1816], ["Y", 0.791, 0.9174, 0.7307], ["Y", 0.9668, 0.6982, 0.8861], ["O", 0.0934, 0.6076, 0.5019], ["O", 0.1439, 0.5575, 0.2259], ["Y", 0.0866, 0.7883, 0.5698], ["O", 0.9781, 0.4167, 0.1138], ["O", 0.7472, 0.3791, 0.0848], ["Y", 0.7213, 0.1943, 0.9986], ["O", 0.5758, 0.242, 0.1608], ["Y", 0.5938, 0.1796, 0.7334], ["O", 0.7192, 0.0662, 0.8332], ["O", 0.344, 0.8088, 0.2993], ["O", 0.1445, 0.1471, 0.3886], ["O", 0.6378, 0.8252, 0.6561], ["O", 0.9108, 0.9175, 0.5118], ["O", 0.8478, 0.5578, 0.9739], ["Y", 0.5981, 0.7059, 0.8111], ["Y", 0.246, 0.7877, 0.8949], ["Y", 0.4929, 0.158, 0.3103], ["O", 0.0468, 0.8825, 0.8962], ["O", 0.6674, 0.046, 0.3379], ["O", 0.7844, 0.0533, 0.1183], ["O", 0.3949, 0.0596, 0.4498], ["Y", 0.4447, 0.8686, 0.1233], ["O", 0.2884, 0.4525, 0.6391], ["Y", 0.3337, 0.6353, 0.6489], ["Y", 0.6672, 0.6608, 0.5129], ["O", 0.1196, 0.3698, 0.8591], ["O", 0.1714, 0.7261, 0.7287], ["O", 0.5393, 0.7803, 0.4233], ["O", 0.1702, 0.2224, 0.6597], ["Y", 0.4376, 0.5904, 0.0054], ["Si", 0.9022, 0.8444, 0.3872], ["O", 0.0389, 0.1427, 0.1604], ["Y", 0.5163, 0.4085, 0.5533], ["Y", 0.0612, 0.2923, 0.2735], ["Si", 0.084, 0.9987, 0.8291], ["O", 0.6713, 0.3459, 0.6631], ["Y", 0.1351, 0.7377, 0.1633], ["Y", 0.9604, 0.5821, 0.3535], ["O", 0.3308, 0.1638, 0.9107], ["Y", 0.7298, 0.4364, 0.8327], ["O", 0.149, 0.9539, 0.5139], ["O", 0.2401, 0.3084, 0.147], ["Y", 0.2867, 0.2297, 0.5059], ["Y", 0.8075, 0.3561, 0.5063], ["O", 0.0321, 0.7857, 0.3473], ["O", 0.3799, 0.6042, 0.4145], ["O", 0.9693, 0.5374, 0.744], ["O", 0.59, 0.5393, 0.9014], ["Y", 0.1473, 0.4603, 0.0255], ["Y", 0.4334, 0.3048, 0.045], ["O", 0.4341, 0.2589, 0.6469], ["O", 0.9421, 0.781, 0.087], ["Si", 0.8788, 0.6095, 0.6644], ["O", 0.9198, 0.3966, 0.3567], ["O", 0.1758, 0.3742, 0.4204], ["Y", 0.4961, 0.9325, 0.5673], ["Si", 0.3517, 0.0335, 0.8479], ["Y", 0.7489, 0.7299, 0.0759], ["Si", 0.7119, 0.1232, 0.4562], ["Y", 0.9999, 0.2457, 0.7975], ["Y", 0.0948, 0.4438, 0.5944], ["O", 0.3175, 0.7363, 0.073], ["O", 0.6512, 0.4836, 0.4276], ["O", 0.3433, 0.7987, 0.5371], ["O", 0.3986, 0.6921, 0.8263], ["Y", 0.9751, 0.9772, 0.0887], ["O", 0.7447, 0.5989, 0.7161], ["O", 0.4519, 0.0248, 0.7448], ["Y", 0.0224, 0.0966, 0.536], ["O", 0.6426, 0.246, 0.4319], ["O", 0.5711, 0.2733, 0.9051], ["O", 0.8359, 0.2851, 0.8805], ["O", 0.3731, 0.0582, 0.1948], ["Si", 0.7372, 0.9772, 0.2262], ["O", 0.3669, 0.9456, 0.957], ["O", 0.8645, 0.5516, 0.5326], ["O", 0.8638, 0.9316, 0.2791], ["O", 0.7966, 0.566, 0.1982], ["Y", 0.2152, 0.1145, 0.0867], ["O", 0.1277, 0.6464, 0.9788], ["O", 0.8486, 0.1535, 0.4581], ["Y", 0.2388, 0.9774, 0.3501], ["O", 0.1554, 0.9343, 0.155], ["O", 0.2256, 0.9823, 0.7909], ["O", 0.7769, 0.792, 0.8864], ["O", 0.3358, 0.4354, 0.9451], ["O", 0.8157, 0.7355, 0.3941], ["O", 0.4635, 0.4703, 0.163]]}, "run_times": ["r²SCAN and HSE06 on the channel in our DFT code, 2 runs (3 to 12 atoms): 10 to 58 s each on 16 vCPUs (AMD EPYC).", "melt, quench and vibrations of the glass with PET-MAD, 6 runs (104 atoms): 2,905 to 3,006 s each on 4 vCPUs (AMD EPYC).", "r²SCAN relaxation of the glass in our DFT code, 6 runs (104 atoms): 149 to 583 s each on 16 vCPUs (AMD EPYC, Intel Xeon).", "levels of the glass in our DFT code, once with HSE06 and twice with dielectric-dependent PBE0, 6 runs (104 atoms): 224 to 432 s each on 16 vCPUs (AMD EPYC, Intel Xeon).", "melt and quench of the film with PET-MAD, 16 runs (129 atoms): 1,687 to 2,812 s each on 4 vCPUs (AMD EPYC).", "relaxation of the sheet on the film with PET-MAD and D3, 16 runs (165 atoms): 258 to 658 s each on 4 vCPUs (AMD EPYC, Intel Xeon).", "r²SCAN+rVV10 relaxation of the stack in our DFT code, 16 runs (165 atoms): 58 to 245 s each on 16 vCPUs (AMD EPYC, Intel Xeon)."]}